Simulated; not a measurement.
{"formula": "CrSnO4", "space_group": "P2_1/c", "property": "band gap", "method": {"name": "HSE06, without phonons or spin–orbit coupling, but for the values that name the coupling", "program": "dft", "known_error": "In our tests on 44 magnetic insulators of 3d metals, HSE06 missed the measured gap, mostly an edge of absorption, by 0.7 eV on average, and was usually too wide."}, "notes": ["HSE06 can hold up moments and open a false gap in a compound that is really a metal, as many with one d electron or a mixed valence are.", "That is with the moments along c, and is only an estimate, since a magnet's band edges may be other states in the two methods.", "The remaining notes are on the crystal's structure and ground state.", "r²SCAN+U can choose the wrong magnetic order, or give one to a crystal that really has none."], "structure": {"cell": {"a": 5.484, "b": 4.6, "c": 5.497, "beta": 111.43}, "sites": [["Cr", "2a", 0, 0, 0], ["Sn", "2d", 0.5, 0, 0.5], ["O", "4e", 0.1345, 0.2089, 0.3377], ["O", "4e", 0.339, 0.6743, 0.6371]], "relaxed_in": "r²SCAN+U (U = 1 eV on Cr)", "starting_structure": "a calculated one from the Alexandria database"}, "values": {"band_gap_eV": 1.71, "gap_type": "direct", "valence_top_at": "Γ", "conduction_bottom_at": "Γ", "least_direct_gap_eV": 1.71, "band_gap_with_spin_orbit_eV": 1.71, "sizes_of_the_largest_moments_within_atomic_spheres_μB": {"Cr": 1.78}}, "ground_state": {"method": "r²SCAN+U", "program": "dft", "energy_above_hull_meV_per_atom": 69, "band_gap_eV": 0.34, "band_gap_with_spin_orbit_eV": 0.34, "magnetic_order": "ferromagnetic"}, "notes_on_the_results": {"notes": ["Both edges belong to the majority spin.", "Spin–orbit coupling doesn't change the gap in r²SCAN+U on this structure, and so is taken not to change HSE06's."]}, "run_times": {"this_property": ["HSE06 single point with band energies (12 atoms, 75 k-points, bands at 11 k-points, spin-polarised): 28 s on 16 vCPUs (AMD EPYC)."]}}